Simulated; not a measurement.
{"formula": "SbH4PO4F6", "space_group": "C2/c", "property": "refractive index and optical absorption", "method": {"name": "r²SCAN+rVV10 by independent particles, moved to HSE06's gap, without excitons, local fields, phonons or spin–orbit coupling", "program": "dft", "known_error": "In our tests on three crystals of molecules or rare-gas atoms the refractive index was 6 to 9% too high, partly because their relaxed cells are denser than the measured ones."}, "notes": ["If p, d or f levels of Sb form a band edge, spin–orbit coupling mixes them, which can brighten a weak or forbidden transition, though not one that parity forbids, and can shrink the spread between polarisations.", "The onsets rest on HSE06's gap, which is too narrow in such crystals, and leave out excitons, which lower a real edge and so take back much of that error, or reverse it. In our two tests, that gap lay 0.3 and 0.4 eV above the measured edge of absorption.", "The remaining notes are on the crystal's structure and ground state.", "In a crystal of molecules, the gap in r²SCAN+rVV10 was typically 35 to 45% narrower than by G₀W₀ in our tests."], "values": {"refractive_index_at_long_wavelengths": 1.46, "electronic_permittivity": 2.13, "refractive_index_at_589_nm": 1.47, "refractive_index_at_589_nm_by_polarisation": {"at 40° from a": 1.46, "along b": 1.47, "at 45° from c": 1.47}, "birefringence_at_long_wavelengths": 0.016, "birefringence_at_589_nm": 0.016, "abbe_number": 90, "onset_of_direct_absorption_at_1_per_μm_eV": 7.38, "onset_above_band_gap_eV": 0.8, "onset_of_direct_absorption_at_10_per_μm_eV": 8.27, "direct_absorption_at_589_nm_per_μm": 0, "efficiency_of_an_ideal_solar_cell_0.5_μm_thick_by_direct_absorption_percent": 0.0}, "structure": {"cell": {"a": 6.625, "b": 7.617, "c": 14.058, "beta": 95.48}, "sites": [["Sb", "4a", 0, 0, 0], ["H", "8f", 0.0454, 0.4519, 0.1059], ["H", "8f", 0.1995, 0.2085, 0.6925], ["P", "4e", 0, 0.3719, 0.25], ["O", "8f", 0.0144, 0.4981, 0.6667], ["O", "8f", 0.1807, 0.2454, 0.2687], ["F", "8f", 0.0162, 0.1096, 0.6225], ["F", "8f", 0.0873, 0.2127, 0.0592], ["F", "8f", 0.2271, 0.4398, 0.5128]], "relaxed_in": "r²SCAN+rVV10", "starting_structure": "a calculated one from the Materials Project"}, "ground_state": {"method": "r²SCAN+rVV10", "program": "dft", "energy_above_hull_meV_per_atom": 0, "magnetic_order": "none"}, "notes_on_the_results": {"notes": ["Every transition is moved up by 1.33 eV, which makes the least direct gap 6.73 eV, as in HSE06. The band gap in HSE06 is 6.59 eV, and without phonons nothing is absorbed between the two.", "The transition across r²SCAN+rVV10's least direct gap, at Γ, is forbidden or nearly so: its Kane energy 2|p|²/m is under 0.01 eV. The first transition at that point whose mean Kane energy is 1 eV or more lies 1.23 eV higher.", "Direct absorption that is under 1 per μm, but can still matter in a thick piece, begins at the least direct gap of 6.73 eV.", "Some polarisation reaches 1 per μm at 7.31 eV, and at 7.96 eV all of them do, a spread of 0.65 eV. The first polarisation lies at 6° from a and the last at 35° from a, 41° apart.", "Up to 14 eV, the mean ε₂, smoothed by 0.1 eV, has peaks of 1.1 at 8.9 eV, 2.6 at 11.8 eV and 2.3 at 13.4 eV."]}, "run_times": {"this_property": ["HSE06 single point with band energies (32 atoms, 16 k-points, bands at 3 k-points): 12 s on 16 vCPUs (AMD EPYC).", "r²SCAN+rVV10 single point with independent-particle optics (32 atoms, 50 k-points, 173 bands, k·p interpolation between the k-points): 24 s on 16 vCPUs (AMD EPYC).", "r²SCAN+rVV10 single point with independent-particle optics (32 atoms, 50 k-points, 1 k-point for the optics, 55 empty bands): 28 s on 16 vCPUs (Intel Xeon).", "Together these used 17 vCPU-minutes."]}}